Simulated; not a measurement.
{"formula": "GaPO2S2", "space_group": "C2", "property": "lattice thermal conductivity", "of": {"temperature_K": 300}, "method": {"name": "harmonic phonons by finite displacements in r²SCAN", "program": "Our DFT code for the forces and phonopy 4.13 for the interpolation, with our own scripts for the force constants and sums", "known_error": "In our tests of r²SCAN, 11 of 136 crystals with a measured structure had an imaginary mode, and in 7 crystals whose lowest mode was at 20i to 73i cm⁻¹, VASP's lay within 9 cm⁻¹ of it."}, "notes": ["Wavevectors q are in the reciprocal axes of the conventional cell. After ≡ comes the shortest equivalent one.", "The remaining notes are on the crystal's structure and ground state.", "The gap in r²SCAN is typically 20 to 30% too narrow, by our tests."], "caution": "Some of these results are doubtful; see the notes after them.", "structure": {"cell": {"a": 7.231, "b": 8.285, "c": 4.821, "beta": 128.29}, "sites": [["Ga", "2a", 0, 0, 0], ["P", "2b", 0, 0.2369, 0.5], ["O", "4c", 0.1255, 0.1356, 0.8394], ["S", "4c", 0.2332, 0.3713, 0.49]], "relaxed_in": "r²SCAN", "starting_structure": "a calculated one from the Open Quantum Materials Database"}, "values": {"conductivity_W_per_m_K": null}, "ground_state": {"method": "r²SCAN", "program": "our DFT code", "energy_above_hull_meV_per_atom": 77, "magnetic_order": "none"}, "notes_on_the_results": {"notes": ["No conductivity was calculated, since the Boltzmann equation needs every phonon to be real.", "There are imaginary modes at 1 of the 9 wavevectors that were calculated. The lowest calculated mode is 39i cm⁻¹ at the zone-boundary point q = (1, 0, 0) ≡ (0, 1, 0). It has 84% of its kinetic energy on S. S moves furthest. So the crystal would distort at 0 K, unless zero-point motion prevents it. Heat can make such a structure stable, which harmonic phonons can't show."]}, "run_times": {"this_property": ["Our DFT code, r²SCAN single point, 85 runs: from 10 s (6 atoms, 192 k-points) to 60 s (12 atoms, 96 k-points) on 4 vCPUs (Intel Xeon), summing to 43 min.", "Our DFT code, r²SCAN single point, 36 runs (24 atoms, 48 k-points): 7 to 31 s each on 16 vCPUs, summing to 9.4 min.", "Our DFT code, r²SCAN DFPT permittivity and Born charges with their ground state (6 atoms, 80 k-points, further k-points of its own for the field's response): 54 s on 4 vCPUs (Intel Xeon).", "phonopy, phonon spectrum and thermal properties from given force constants (6 atoms): 2 s on 4 vCPUs (AMD EPYC).", "phonopy, phonon density of states from given force constants (6 atoms): 2 s on 4 vCPUs (AMD EPYC).", "Together these used 5.5 vCPU-hours."]}}